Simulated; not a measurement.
{"reaction": "Al(CF3)Cl2 → AlCl2 + CF3", "what": "Loss of CF3 from dichloro(trifluoromethyl)aluminium as a radical, in the gas", "ligands": {"CF3": "trifluoromethyl"}, "about": "Each species is calculated as one uncharged molecule in vacuum, in its lowest form found, whatever its form in a real solid, liquid or vapour. Molecules are chosen to fill series, and some have never been made.", "series": ["Loss of CF3 from M(CF3)Cl2 as a radical, in the gas", "Loss of X from AlCl2X as a radical, in the gas", "Loss of CF3 from Al(CF3)Z2 as a radical, in the gas"], "method": {"program": "The DFT code, in Gaussian basis sets, with all electrons and scalar relativity (X2C).", "structures": "Shapes, conformers and spins were searched with the learned potential OrbMol-v2. The lowest few of each spin were then relaxed in PBE0-D3(BJ), which also gave the harmonic vibrations. That used x2c-TZVPPall on C and H, and the energies' basis on other atoms.", "energies": "Single points on those structures, each with a search for lower electronic states, in x2c-TZVPPall (quadruple zeta from K on) with added diffuse functions, and with no counterpoise correction. Open shells are unrestricted, and so is a singlet where that lowers it. Each species has the spin that is lowest in ωB97M-V, which is the main method. ωB97M(2) is a double hybrid.", "CCSD(T)": "On restricted Hartree–Fock orbitals, in x2c-TZVPPall, plus MP2's change on going to x2c-QZVPPall with added diffuse functions. Hf to Hg instead have cc-pwCVTZ-PP and cc-pwCVQZ-PP, with core potentials. The valence is correlated, with any shells just under it, and the rest is frozen. It isn't extrapolated to a complete basis.", "thermal_terms": "An ideal gas at 1 bar, of rigid rotors with PBE0-D3(BJ)'s unscaled harmonic vibrations. The entropy of modes under about 100 cm⁻¹ is damped by Grimme's formula. Only one conformer counts, so entropies and free energies of floppy molecules are rough. All the methods share these terms, and the spin–orbit shift.", "charges_and_bond_orders": "Intrinsic charges and spin populations come from the DFT code's own form of intrinsic atomic orbitals, and bond orders are Wiberg–Mayer indices in similar orbitals.", "spin_orbit_coupling": "Only degenerate radicals' first-order lowering is counted, from their PBE0 orbitals, or for a free atom from the DFT code's built-in PBE atom."}, "check_against_measurements": "This reaction counts as unchecked, as the check had too few cases like it. On 36 measured main-group bond enthalpies (nearly all to H, halogens or alkyls, and none of them to Ga or In), ωB97M-V is off by a mean of 10 kJ/mol (3.1%), and passes the marks that were set beforehand.", "check_of_the_search": "Of 139 random reactions that were searched again, with 2.5 times the effort and other random starts, 0 of 263 species and 2 of 32 saddles came out over 4 kJ/mol lower. The largest fall in a barrier was 41 kJ/mol (13%). The reaction enthalpies moved by a mean of 0.1 kJ/mol (0.04%). That leaves out 1 whose repeat hadn't ended.", "products_less_reactants": {"enthalpy_at_298_K_kJ_per_mol": {"ωB97M-V": 327.9, "PBE0-D3(BJ)": 293.7, "r²SCAN-D4": 287.9, "ωB97M(2)": 319.2, "CCSD(T)": 318.1}, "agreement": "The 5 values agree on its sign. They span 40 kJ/mol, or 12% of ωB97M-V's.", "its_parts_kJ_per_mol": {"ωB97M-V electronic energy": 333.1, "spin–orbit shift": 0.0, "PBE0-D3(BJ) zero-point energy": -5.1, "heating to 298 K": -0.1}, "PBE0-D3(BJ)_entropy_at_298_K_J_per_mol_K": 166, "ωB97M-V_Gibbs_energy_at_1_bar_kJ_per_mol": {"298 K": 278, "500 K": 243, "700 K": 209}, "D3(BJ)_dispersion's_part_of_PBE0's_value_kJ_per_mol": 5.4}, "the_broken_bond_in_PBE0-D3(BJ)": {"ligand": "CF3", "distances_Å": {"Al–C": 2.014}, "bond_order": 0.72, "relaxed_force_constant_N_per_m": 210, "ligand's_intrinsic_charge_e": -0.35, "ligand's_Bader_charge_e": -0.76, "electronic_energy_to_part_the_unrelaxed_fragments_kJ_per_mol": 322, "their_relaxation_afterwards_kJ_per_mol": {"the rest": -2, "the ligand": -22}}, "ceilings_on_the_rate": {"method": "A rough ceiling, as no path was searched: the equilibrium constant, times the rate at which the two products would rejoin if every collision of hard spheres 5 Å across did so, and at most kT/h. A barrier to rejoining, a change of spin or the need to line up makes the real rate lower, perhaps by powers of ten. It's the forward rate alone, in the high-pressure limit, so a small molecule at a reactor's pressure can be far slower, and a surface far faster. The rates aren't checked against measurements, and an error of 10 kJ/mol changes one 8-fold at 300 °C. The methods share their entropies, whose error can be tenfold too, and isn't in the spread.", "200 °C": {"log10_of_the_rate_per_s": {"ωB97M-V": -17.6, "PBE0-D3(BJ)": -13.8, "r²SCAN-D4": -13.2, "ωB97M(2)": -16.6, "CCSD(T)": -16.5}, "spread_across_methods_in_powers_of_ten": 4.4, "in_ωB97M-V": {"set_by": "the products' parting", "ΔH_kJ_per_mol": 325, "log10_of_the_prefactor_of_exp(−ΔH/RT)_per_s": 18.3}}, "300 °C": {"log10_of_the_rate_per_s": {"ωB97M-V": -11.3, "PBE0-D3(BJ)": -8.1, "r²SCAN-D4": -7.6, "ωB97M(2)": -10.5, "CCSD(T)": -10.4}, "spread_across_methods_in_powers_of_ten": 3.6, "in_ωB97M-V": {"set_by": "the products' parting", "ΔH_kJ_per_mol": 324, "log10_of_the_prefactor_of_exp(−ΔH/RT)_per_s": 18.2}}, "400 °C": {"log10_of_the_rate_per_s": {"ωB97M-V": -6.9, "PBE0-D3(BJ)": -4.2, "r²SCAN-D4": -3.7, "ωB97M(2)": -6.2, "CCSD(T)": -6.1}, "spread_across_methods_in_powers_of_ten": 3.1, "in_ωB97M-V": {"set_by": "the products' parting", "ΔH_kJ_per_mol": 322, "log10_of_the_prefactor_of_exp(−ΔH/RT)_per_s": 18.1}}}, "species": [{"species": "Al(CF3)Cl2", "name": "dichloro(trifluoromethyl)aluminium", "formula": "CAlCl2F3", "spin": "singlet", "starts_relaxed": {"by the learned potential": 24, "by DFT, until clearly higher": 4}, "in_PBE0-D3(BJ)": {"bonds_to_the_centre": [{"ligand": "CF3", "count": 1, "distances_Å": {"Al–C": 2.014}, "bond_order": 0.72, "relaxed_force_constant_N_per_m": 210, "ligand's_intrinsic_charge_e": -0.35}, {"ligand": "Cl", "count": 2, "distances_Å": {"Al–Cl": 2.067}, "bond_order": 0.99, "relaxed_force_constant_N_per_m": 284, "ligand's_intrinsic_charge_e": -0.34}], "angles_degrees": {"C–Al–Cl": [119], "Cl–Al–Cl": [122]}, "centre's_charge_e": {"intrinsic": 1.03, "Bader": 2.36}, "dipole_moment_D": 1.18, "highest_filled_level_eV": -9.38, "orbital_gap_eV": 7.57, "zero_point_energy_kJ_per_mol": 44.4, "entropy_at_298_K_J_per_mol_K": 388, "strongest_harmonic_infrared_bands_[cm⁻¹,km/mol]": [[531, 124], [636, 178], [1085, 211], [1114, 209], [1200, 169]], "atoms_Å": "Al 0.000 0.000 0.000; F -2.499 0.233 1.227; C -1.234 0.660 1.450; F -0.888 0.215 2.672; F -1.289 2.002 1.527; Cl 0.352 1.207 -1.641; Cl 0.840 -1.879 0.193"}}, {"species": "AlCl2", "name": "aluminium dichloride", "formula": "AlCl2", "spin": "doublet", "⟨S²⟩_in_ωB97M-V": 0.751, "starts_relaxed": {"by the learned potential": 8, "by DFT, until clearly higher": 3}, "in_PBE0-D3(BJ)": {"bonds_to_the_centre": [{"ligand": "Cl", "count": 2, "distances_Å": {"Al–Cl": 2.101}, "bond_order": 1.0, "relaxed_force_constant_N_per_m": 241, "ligand's_intrinsic_charge_e": -0.36}], "angles_degrees": {"Cl–Al–Cl": [119]}, "centre's_charge_e": {"intrinsic": 0.72, "Bader": 1.63}, "centre's_intrinsic_spin_population": 0.83, "dipole_moment_D": 1.49, "highest_filled_level_eV": -6.72, "orbital_gap_eV": 3.38, "zero_point_energy_kJ_per_mol": 7.0, "entropy_at_298_K_J_per_mol_K": 290, "strongest_harmonic_infrared_bands_[cm⁻¹,km/mol]": [[144, 7], [456, 46], [571, 169]], "atoms_Å": "Al 0.000 0.000 0.000; Cl 0.997 0.455 -1.792; Cl 0.917 -1.303 1.369"}}, {"species": "CF3", "name": "trifluoromethyl radical", "formula": "CF3", "smiles": "F[C](F)F", "spin": "doublet", "⟨S²⟩_in_ωB97M-V": 0.752}], "run_times": ["search over shapes, conformers and spins, with the learned potential OrbMol-v2, 3 runs (3 to 7 atoms): 9 to 32 s each on 4 vCPUs (AMD EPYC).", "PBE0-D3(BJ) relaxations and vibrations, in the DFT code, 3 runs (3 to 7 atoms): 25 to 295 s each on 4 vCPUs (AMD EPYC).", "single points in four functionals, with PBE0's charges and bond orders, in the DFT code, 3 runs (3 to 7 atoms): 10 to 39 s each on 4 vCPUs (AMD EPYC).", "CCSD(T) in a triple-zeta basis, and MP2 in a quadruple-zeta one, in the DFT code (7 atoms): 67 s on 8 vCPUs (AMD EPYC).", "CCSD(T) in a triple-zeta basis, and MP2 in a quadruple-zeta one, in the DFT code, 2 runs (3 to 4 atoms): 8 to 17 s each on 4 vCPUs (AMD EPYC).", "PBE0-D3(BJ) single points of the two unrelaxed fragments, in the DFT code (3 atoms): 6 s on 4 vCPUs (AMD EPYC)."]}